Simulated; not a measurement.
{"formula": "MgTe6O13", "space_group": "R-3", "property": "dielectric response", "method": {"name": "r²SCAN perturbation theory, at 0 K", "program": "dft", "known_error": "In our tests against measurements, in r²SCAN, electronic permittivities of main-group and closed-shell compounds were typically 4% too high (65 crystals), and static ones from 20 to 40 were 16% off (20, mostly measured at room temperature)."}, "notes": ["The indices and the reflectance, at normal incidence, hold well below the gap and above the vibrations, and the polarisability is by Clausius and Mossotti's relation. A single permittivity is a mean over directions, and the single index and the reflectance follow from the mean electronic permittivity. The principal indices are listed lowest first, and the birefringence is their spread.", "Tensors have x along a and y in the plane of a and b, and a Born tensor is that of the atom at its site's listed position, with a row for each direction of the field. An element's sites are numbered in the structure's order.", "The listed frequencies are harmonic, at Γ and transverse, with each degenerate set given once. Stability away from Γ wasn't calculated.", "The values leave out spin–orbit coupling.", "The remaining notes are on the crystal's structure and ground state.", "The gap in r²SCAN is typically 20 to 30% too narrow, by our tests."], "structure": {"cell": {"a": 10.205, "c": 19.148}, "sites": [["Mg", "6c", 0, 0, 0.2434], ["Te", "18f", 0.0624, 0.2321, 0.9088], ["Te", "18f", 0.0832, 0.238, 0.4042], ["O", "6c", 0, 0, 0.412], ["O", "18f", 0.0021, 0.2524, 0.5528], ["O", "18f", 0.0516, 0.1921, 0.8136], ["O", "18f", 0.055, 0.183, 0.0693], ["O", "18f", 0.091, 0.8873, 0.307]], "relaxed_in": "r²SCAN", "starting_structure": "a measured one from the Crystallography Open Database"}, "values": {"static_permittivity": 24.2, "electronic_permittivity": 4.74, "ionic_permittivity": 19.4, "refractive_index": 2.18, "principal_refractive_indices": [2.085, 2.222, 2.222], "birefringence": 0.137, "reflectance_below_the_gap": 0.137, "electronic_polarisability_Å3_per_formula_unit": 38.1, "static_permittivity_tensor": [[30.7, 0, 0], [0, 30.7, 0], [0, 0, 11.1]], "electronic_permittivity_tensor": [[4.94, 0, 0], [0, 4.94, 0], [0, 0, 4.35]], "born_charges_e": [{"site": "Mg", "mean": 2.44, "tensor": [[2.47, -0.01, 0], [0.01, 2.47, 0], [0, 0, 2.39]]}, {"site": "Te1", "mean": 4.63, "tensor": [[5.68, -0.8, 0.4], [-0.94, 4.73, -2.13], [-0.51, -0.7, 3.49]]}, {"site": "Te2", "mean": 4.38, "tensor": [[3.42, -0.04, 0.65], [0.05, 5.38, -0.88], [0.08, -0.35, 4.34]]}, {"site": "O1", "mean": -2.82, "tensor": [[-3.78, -0.9, 0], [0.9, -3.78, 0], [0, 0, -0.91]]}, {"site": "O2", "mean": -2.37, "tensor": [[-1.41, -0.44, 0.25], [-0.18, -4.15, 0.12], [0.51, 1.0, -1.56]]}, {"site": "O3", "mean": -2.04, "tensor": [[-1.49, -0.18, 0.14], [-0.25, -1.94, 1.04], [0.12, -0.1, -2.69]]}, {"site": "O4", "mean": -2.44, "tensor": [[-4.32, -0.64, -0.07], [-0.9, -1.61, 0.09], [-0.41, 0.28, -1.38]]}, {"site": "O5", "mean": -2.03, "tensor": [[-1.96, 0.92, 0.84], [0.42, -1.45, -0.16], [0.01, -0.65, -2.69]]}], "infrared_active_frequencies_cm-1": [58, 74, 82, 89, 95, 99, 122, 149, 158, 167, 189, 201, 214, 232, 232, 242, 252, 252, 286, 300, 308, 321, 338, 357, 359, 368, 383, 454, 488, 493, 564, 586, 608, 646, 712, 731, 782, 792], "permittivity_that_each_adds": [1.19, 0.06, 5.07, 0.12, 0.01, 0.52, 0.32, 1.54, 0.01, 1.78, 0.38, 0.02, 0.92, 0.05, 2.16, 1.08, 0.3, 0.0, 0.0, 0.02, 0.38, 1.36, 0.34, 0.12, 0.32, 0.03, 0.0, 0.0, 0.01, 0.06, 0.21, 0.47, 0.28, 0.12, 0.11, 0.0, 0.05, 0.01], "other_optical_frequencies_cm-1": [55, 76, 85, 105, 128, 130, 146, 146, 155, 167, 177, 195, 197, 206, 207, 244, 249, 267, 267, 272, 301, 310, 324, 326, 367, 367, 402, 403, 430, 460, 498, 504, 575, 634, 655, 666, 717, 729, 768, 770], "highest_polar_longitudinal_frequency_cm-1": 808}, "ground_state": {"method": "r²SCAN", "program": "dft", "energy_above_hull_meV_per_atom": 1, "magnetic_order": "none"}, "notes_on_the_results": {"notes": ["Of the 19.4 that the ions add to the mean permittivity, 5.07 comes from the vibration at 82 cm⁻¹ (kinetic energy 73% Te and 27% O), 2.16 from that at 232 cm⁻¹ (87% O and 11% Te) and 1.78 from that at 167 cm⁻¹ (72% O and 28% Te). The lowest vibration that adds 0.1 or more is at 58 cm⁻¹ (90% Te), and adds 1.19. The polar vibrations' mean frequency, weighted by what each adds and taken over inverse squares, is 115 cm⁻¹.", "The lowest optical vibration's kinetic energy is 86% Te and 14% O, and the highest one's 92% O.", "The structure's symmetry forbids piezoelectricity."]}, "run_times": {"this_property": ["r²SCAN DFPT Γ-point phonons, permittivity and Born charges with their ground state (40 atoms, 3×3×3 k-mesh, further k-points of its own for the field's response): 4.4 min on 16 vCPUs (Intel Xeon)."]}}